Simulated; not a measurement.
{"formula": "CdSnP2", "space_group": "I-42d", "property": "sound speeds, the Debye temperature, and rough estimates of the thermal conductivity", "method": {"name": "Christoffel's equation for sound, starting from the crystal as relaxed in r²SCAN", "program": "VASP 6.6.1", "run_in": "r²SCAN", "by_quantity": ["Debye temperature, longitudinal speed of sound, transverse speed of sound: r²SCAN, from the elastic constants"], "in_general": "The elastic constants, from strained cells in the ground state's own method, give the speeds and the Debye temperature. Cahill's model gives the conductivity of a glass, and Slack's formula a rough one for the crystal, with no scattering calculated and the anharmonicity guessed from Poisson's ratio. In our test on 51 measured crystals, with r²SCAN's elastic constants, Slack's was typically off by a factor of 2.6, either way. The ground state's own program gives the stresses. Our own scripts fit the elastic constants to them, and apply the published formulas."}, "structure": {"cell": {"a": 5.929, "c": 11.6}, "sites": [["Cd", "4a", 0, 0, 0], ["Sn", "4b", 0, 0, 0.5], ["P", "8d", 0.2573, 0.25, 0.125]], "relaxed_in": "r²SCAN", "starting_structure": "a calculated one from the Materials Project"}, "values": {"longitudinal_sound_speed_of_a_polycrystal_in_km/s": 4.74, "shear_sound_speed_of_a_polycrystal_in_km/s": 2.57, "Debye_mean_of_the_sound_speeds_in_km/s": 2.84, "highest_sound_speed_in_any_direction_in_km/s": 5.06, "lowest_sound_speed_in_any_direction_in_km/s": 2.04, "acoustic_impedance_of_a_polycrystal_in_MRayl": 22.6, "Debye_temperature_from_the_elastic_constants_in_K": 288, "least_lattice_thermal_conductivity_at_300_K_by_Cahill's_model_in_W/(m_K)": 0.6, "lattice_thermal_conductivity_at_300_K_by_Slack's_formula_in_W/(m_K)": 4.5}, "notes_on_the_results": {"notes": ["Sound, from the elastic constants by VASP's r²SCAN: in a polycrystal 4.74 km/s lengthwise and 2.57 in shear, from a bulk modulus of 65.0 GPa, a shear modulus of 31.6 GPa and a density of 4.77 g/cm³. Its acoustic impedance is 22.6 MRayl.", "The three waves' speeds in km/s are 4.40, 3.00 and 2.97 along a; 4.36, 3.00 and 3.00 along c. Over all directions they range from 2.04 to 5.06.", "Debye temperature: 288 K, from a mean speed of 2.84 km/s, which is over the single crystal's directions and weights the slowest waves most.", "Cahill's model gives 0.60 W/(m K) at 300 K for the conductivity that its lattice would have as a glass, which is roughly the least that it could have.", "Slack's formula gives 4.5 W/(m K) at 300 K, for 8 atoms in the primitive cell and a Grüneisen parameter of 1.72, which is only guessed from Poisson's ratio, 0.29. No scattering of phonons was calculated."]}, "run_times": {"this_calculation": ["The learned potential PET-OMat, finite-difference Hessian to precondition DFT's relaxation, 4 runs (8 atoms): 11 to 12 s each on 4 vCPUs (AMD EPYC), summing to 46 s.", "VASP, r²SCAN relaxation in a fixed cell for the elastic constants, 4 runs (8 atoms, 245 k-points): from 3.6 min (2 steps) to 7.0 min (3 steps) on 16 vCPUs, summing to 21 min.", "Together these used 5.7 vCPU-hours."]}}